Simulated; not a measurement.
{"formula": "VW2Mo", "space_group": "P4/mmm", "property": "plasma frequency and Fermi velocity", "method": {"name": "r²SCAN", "program": "The DFT code and BoltzTraP2 26.3.1", "known_error": "In our tests on 28 metals, its plasma frequencies missed the measured ones by 13% in the median and were mostly too high, most of all in the magnets Fe and FeSn, at 1.7 and 2.6 times the measured."}, "notes": ["BoltzTraP2 interpolated the bands from 756 irreducible k-points. The sums over the Fermi surface are at 300 K, without spin–orbit coupling. The plasma frequency is Drude's, unscreened. All electrons are taken to have one mean free path λ, which isn't calculated. Correlations that make electrons heavier are left out."], "caution": "The crystal's structure or ground state is in some doubt; see the notes after the results.", "structure": {"cell": {"a": 4.402, "c": 3.122}, "sites": [["V", "1a", 0, 0, 0], ["W", "2e", 0, 0.5, 0.5], ["Mo", "1c", 0.5, 0.5, 0]], "relaxed_in": "r²SCAN", "starting_structure": "a calculated one from the Alexandria database"}, "values": {"plasma_frequency_eV": 6.56, "rms_fermi_velocity_1e5_m_per_s": 8.47, "resistivity_times_mean_free_path_1e-16_ohm_m2": 10.4, "lowest_plasma_frequency_eV": 6.46, "highest_plasma_frequency_eV": 6.74, "resistivity_times_mean_free_path_along_best_axis_1e-16_ohm_m2": 9.98, "resistivity_times_mean_free_path_along_worst_axis_1e-16_ohm_m2": 10.6}, "ground_state": {"method": "r²SCAN", "program": "dft", "energy_above_hull_meV_per_atom": 22, "magnetic_order": "none"}, "notes_on_the_results": {"notes": ["The plasma frequency is 6.46 eV in the ab plane and 6.74 along c, with a root mean square of 6.56. On their own k-mesh, these sums have 0.35 states per eV and atom at the Fermi level.", "The resistivity times λ is 10.6 × 10⁻¹⁶ Ω m² in the ab plane and 9.98 along c, with a harmonic mean of 10.4.", "The remaining notes are on the crystal's structure and ground state.", "Another structure of this formula, one from OQMD in space group F-43m, lies 20 meV per atom below the crystal."]}, "run_times": {"this_property": ["r²SCAN single point with band energies, 5 runs (4 atoms, 700 k-points): from 8 s (bands at 125 k-points) to 14 s (bands at 756 k-points) on 4 vCPUs (Intel Xeon), summing to 57 s.", "BoltzTraP2, band interpolation and Boltzmann transport, 3 runs (4 atoms, 8 bands): from 13 s (125 irreducible k-points) to 17 s (756 irreducible k-points) on 4 vCPUs (Intel Xeon), summing to 45 s.", "Together these used 6.8 vCPU-minutes."]}}